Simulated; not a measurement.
{"formula": "C7H5Br2NO", "space_group": "P2_12_12_1", "property": "electric field gradients and quadrupole couplings", "method": {"name": "r²SCAN+rVV10", "program": "dft", "known_error": "In our tests on 74 crystals, 83 quadrupole couplings of various elements lay typically 10% from the measured ones, and within 25% four times in five, though small ones can be far off."}, "notes": ["The gradients are for atoms at rest. Vzz is the tensor's principal value of largest size. A coupling is the size of eQVzz/h, for the isotope's tabulated quadrupole moment Q (Stone, IAEA, INDC(NDS)-0833, 2021). A site's number counts its element's sites in the structure's order.", "Our tests had no ²H, and no ¹⁴N in a molecule. Where water or a CH₃, NH₃ or NH₄ group turns, a measured coupling is an average, and can be far smaller.", "The remaining notes are on the crystal's structure and ground state.", "In a crystal of molecules, the gap in r²SCAN+rVV10 was typically 35 to 45% narrower than by G₀W₀ in our tests."], "values": {"sites": {"C1": {"Vzz_1e21_V_per_m2": -3.17, "asymmetry": 0.56}, "C2": {"Vzz_1e21_V_per_m2": -3.16, "asymmetry": 0.48}, "C3": {"Vzz_1e21_V_per_m2": 2.66, "asymmetry": 0.32}, "C4": {"Vzz_1e21_V_per_m2": 2.44, "asymmetry": 0.31}, "C5": {"Vzz_1e21_V_per_m2": -1.66, "asymmetry": 0.64}, "C6": {"Vzz_1e21_V_per_m2": 3.99, "asymmetry": 0.58}, "C7": {"Vzz_1e21_V_per_m2": 3.35, "asymmetry": 0.1}, "H1": {"Vzz_1e21_V_per_m2": 3.12, "asymmetry": 0.18, "isotope": "2H", "quadrupole_coupling_size_MHz": 0.216, "highest_NQR_line_MHz": 0.171}, "H2": {"Vzz_1e21_V_per_m2": 2.84, "asymmetry": 0.06, "isotope": "2H", "quadrupole_coupling_size_MHz": 0.196, "highest_NQR_line_MHz": 0.15}, "H3": {"Vzz_1e21_V_per_m2": 2.81, "asymmetry": 0.04, "isotope": "2H", "quadrupole_coupling_size_MHz": 0.194, "highest_NQR_line_MHz": 0.148}, "H4": {"Vzz_1e21_V_per_m2": 2.56, "asymmetry": 0.06, "isotope": "2H", "quadrupole_coupling_size_MHz": 0.177, "highest_NQR_line_MHz": 0.135}, "H5": {"Vzz_1e21_V_per_m2": 2.88, "asymmetry": 0.07, "isotope": "2H", "quadrupole_coupling_size_MHz": 0.199, "highest_NQR_line_MHz": 0.152}, "O": {"Vzz_1e21_V_per_m2": -14.1, "asymmetry": 0.26, "isotope": "17O", "quadrupole_coupling_size_MHz": 8.72, "highest_NQR_line_MHz": 2.58}, "N": {"Vzz_1e21_V_per_m2": -7.87, "asymmetry": 0.42, "isotope": "14N", "quadrupole_coupling_size_MHz": 3.89, "highest_NQR_line_MHz": 3.33}, "Br1": {"Vzz_1e21_V_per_m2": 76.9, "asymmetry": 0.12, "Vzz_axis": "towards a neighbouring C", "isotope": "79Br", "quadrupole_coupling_size_MHz": 574, "highest_NQR_line_MHz": 288}, "Br2": {"Vzz_1e21_V_per_m2": 77.1, "asymmetry": 0.13, "Vzz_axis": "towards a neighbouring C", "isotope": "79Br", "quadrupole_coupling_size_MHz": 576, "highest_NQR_line_MHz": 289}}}, "structure": {"cell": {"a": 4.229, "b": 13.588, "c": 14.11}, "sites": [["C", "4a", 0.0336, 0.0818, 0.4553], ["C", "4a", 0.093, 0.9507, 0.567], ["C", "4a", 0.0763, 0.5038, 0.8659], ["C", "4a", 0.1389, 0.6356, 0.979], ["C", "4a", 0.1554, 0.9887, 0.4768], ["C", "4a", 0.1823, 0.8832, 0.3403], ["C", "4a", 0.1912, 0.5964, 0.8895], ["H", "4a", 0.069, 0.5694, 0.591], ["H", "4a", 0.1212, 0.4727, 0.7965], ["H", "4a", 0.1771, 0.3623, 0.337], ["H", "4a", 0.1524, 0.1546, 0.7927], ["H", "4a", 0.2318, 0.7072, 0.998], ["O", "4a", 0.1065, 0.3784, 0.1694], ["N", "4a", 0.1724, 0.0658, 0.909], ["Br", "4a", 0.107, 0.1359, 0.3335], ["Br", "4a", 0.2374, 0.823, 0.5976]], "relaxed_in": "r²SCAN+rVV10", "starting_structure": "a measured one from the Crystallography Open Database"}, "ground_state": {"method": "r²SCAN+rVV10", "program": "dft", "energy_above_hull_meV_per_atom": 292, "magnetic_order": "none"}, "notes_on_the_results": {"notes": ["By Löwdin's projections, Br1's p orbital along the axis of Vzz holds 1.18 electrons, and the two across it 1.94 each on average; Br2's p orbital along the axis of Vzz holds 1.17 electrons, and the two across it 1.93 each on average. These counts move charge from anions to cations, so they compare only between sites with like neighbours, and to about 0.03 electron. In our tests such counts followed large changes of a gradient, but not always those of about 10%."]}, "run_times": {"this_property": ["r²SCAN+rVV10 single point with electric field gradients (64 atoms, 48 k-points): 36 s on 16 vCPUs (Intel Xeon).", "r²SCAN+rVV10 single point (64 atoms, 48 k-points): 83 s on 16 vCPUs (Intel Xeon).", "Together these used 32 vCPU-minutes."]}}